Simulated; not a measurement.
{"formula": "Sr4Pt3Si", "space_group": "Pmm2", "property": "optical response and colour of a metal", "method": {"name": "r²SCAN", "program": "dft", "known_error": "In our tests on 21 metals, its reflectance near 633 nm missed the measured one by 4 percentage points in the median, but by 19 to 28 in copper, TiN and AuAl₂, and in an earlier test by 38 in VN."}, "notes": ["The spectrum is that of independent particles, without local fields or spin–orbit coupling. The free electrons' damping isn't calculated, but taken as 0.1 eV. The transitions between bands are smeared by 0.1 eV, and their lifetimes, which would smooth peaks and dips, are left out.", "A reflectance is a flat surface's at normal incidence, and the colour is that of its mirror reflection in daylight. They and ε are means over polarisations. The film is free-standing and has that mean ε, and the sunlight is AM1.5G. The sphere is far smaller than the wavelength, and a value for a range is a mean over photon energy. The dip is the lowest clear local minimum from 390 to 750 nm, and its place is only rough.", "The lowest plasmon is taken as the first energy at which ε₁ rises through zero with an ε₂ under 2, or under 5 if that zero is sharp. The strongest peak of energy loss can lie far higher."], "values": {"unscreened_plasma_energy_of_free_electrons_eV": 3.01, "least_unscreened_plasma_energy_over_polarisations_eV": 1.33, "polarisation_of_plasmon_and_onset": "along a", "lowest_plasmon_eV": 7.43, "interband_onset_eV": null, "reflectance_percent": {"450 nm": 43, "550 nm": 45, "633 nm": 43, "650 nm": 43}, "permittivity_at_633_nm": {"ε1": 2.1, "ε2": 11}, "dip_in_reflectance": {"wavelength_nm": 410, "reflectance_percent": 37}, "interband_ε2": {"0.5 eV": 22, "0.75 eV": 21, "1 eV": 14, "1.25 eV": 14, "1.5 eV": 13, "2 eV": 11, "3 eV": 7.7, "5 eV": 4.6}, "colour_CIELAB": {"L*": 72, "a*": -2, "b*": 1, "C*": 3}, "sunlight_absorbed_by_an_opaque_piece_percent": 54, "daylight_through_a_10_nm_film_percent": 39, "width_of_hyperbolic_range_eV": 0.13, "absorption_of_a_small_sphere_in_water_um2_per_um3": {"400 to 700 nm": 19, "700 to 1350 nm": 6.6}, "mean_interband_ε2_from_800_to_2500_nm": 17}, "structure": {"cell": {"a": 4.374, "b": 4.508, "c": 11.187}, "sites": [["Sr", "1a", 0, 0, 0], ["Sr", "1b", 0, 0.5, 0.4918], ["Sr", "1c", 0.5, 0, 0.7032], ["Sr", "1d", 0.5, 0.5, 0.2192], ["Pt", "1a", 0, 0, 0.2793], ["Pt", "1b", 0, 0.5, 0.8104], ["Pt", "1c", 0.5, 0, 0.4272], ["Si", "1d", 0.5, 0.5, 0.8954]], "relaxed_in": "r²SCAN", "starting_structure": "a calculated one from the Alexandria database"}, "ground_state": {"method": "r²SCAN", "program": "dft", "energy_above_hull_meV_per_atom": 92, "magnetic_order": "none"}, "notes_on_the_results": {"notes": ["The free electrons' plasma energy is 3.01 eV (4.4 along a, 2.5 along b and 1.3 along c). The plasmon is given for light polarised along a, where the crystal conducts best. With the transitions between bands, the lowest plasmon lies at 7.43 eV, where that polarisation's ε₁ rises through zero and ε₂, with the free electrons' part, is 1.8. By axis, the lowest plasmons are: 7.43 eV along a, none under 8 eV (a zero at 0.88 eV is too damped) along b and 7.57 eV (a zero at 0.30 eV is too damped) along c.", "For light polarised along a, the ε₂ of the transitions between bands is already over 1 at 0.3 eV, the lowest energy that is looked at, so no onset is given. A clear window, in which it stays under 1 just above the plasmon, is looked for only where the plasmon lies under 5 eV.", "At 633 nm, by axis, ε is −7.3 + 14i along a, 5.6 + 7.2i along b and 8.1 + 12i along c. Depending on the polarisation, it reflects 61% along a, 30% along b and 39% along c, a contrast of 31 points.", "The absorption of a small sphere of it in water has no strong, clear peak between 0.5 and 5 eV, but rises to 83 μm² per μm³ by 5 eV. The sphere's plasmon needs ε₁ near −3.5 and a small ε₂.", "From 0.45 eV to 0.58 eV the crystal is hyperbolic: ε₁ is negative for one polarisation and positive for another, and in both larger in size than ε₂. The loss matters least at 0.53 eV, where ε is −48 + 63i along a, −16 + 11i along b and 14 + 12i along c. Its lower end is set by the positive ε₁, and just beyond it ε is 11 + 11i along c. Its upper end is set by the negative ε₁, and just beyond it ε is −10 + 10i along b."]}, "run_times": {"this_property": ["r²SCAN single point with independent-particle optics (8 atoms, 288 k-points, 144-point k-mesh for the optics, 146 bands, k·p interpolation between the k-points): 87 s on 4 vCPUs (AMD EPYC)."]}}